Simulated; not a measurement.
{"material": "amorphous Zr₇₅La₁₇Hf₈ oxide", "family": "amorphous high-κ oxides", "design": {"base": "Zr", "second": "Hf", "second_percent": 8, "third": "La", "third_percent": 17, "fourth": null, "fourth_percent": 0, "nitrogen": 0}, "nominal_atomic_percent": {"Hf": 2.74, "La": 5.83, "O": 65.69, "Zr": 25.73}, "method": "One cell of this glass, which learned potentials quenched from the melt and DFT then relaxed. One cell's values scatter about the glass's. Springs kept the hot anions from pairing. So fast a quench leaves more disorder than a real glass has, and the composition may really crystallise or unmix. VASP then calculated the cells in r²SCAN+rVV10 at one k-point, without spin. A cell counts as relaxed if no force is over 0.15 eV/Å. A learned potential proposes how the ions follow a strain or a field, and directions in which it slides are pinned. That can leave one cell's modulus a fifth too high. The moduli are Voigt's averages, an upper bound. Neighbours are counted within 1.32 times the cation's usual distance to its three nearest anions, and their means are over the cations. The mean bond length averages each kind of bond's median. The formation energy is from the elements' crystals and molecules, whose runs had their own cutoff and k-meshes, with no correction. The electrons' responses are plain r²SCAN's. The spectrum is of independent electrons on a finer mesh, with the empty bands raised by HSE06's shift. Tauc's line is fitted where α is 30,000 to 200,000 per cm, and no gap is given where it ends well below the cells' lowest transitions. The index is at 633 nm, from ε∞ in a finite field, with that spectrum's dispersion.", "check_against_measurements": {"summary": "Against measurements on dense films and bulk glasses of oxides and oxynitrides, this method's mean error, and its root-mean-square error in a change, were: density 1% low and 5% (45 cases); Young's modulus 18% low and 21% (29 cases); index 1% high and 3% (34 cases); dielectric constant κ 3% low and 37% (76 cases); Tauc gap 13% low and 23% (31 cases, and 1 with no value). Over amorphous materials of all sorts, they were 1% high and 2% for 50 bond lengths, and 1% high and 13% for 53 coordination numbers. No formation energy or thermal conductivity was compared.", "properties": {"density": {"bar": "met", "least_change_taken_as_resolved": "12%"}, "Young's modulus": {"bar": "missed, with an error in a change of 21% (23% among films), against a bar of 11% and 64% for predicting no change", "least_change_taken_as_resolved": "26%"}, "refractive index": {"bar": "missed, with an error in a change of 4.1% among films, against a bar of 3.5% and 19% for predicting no change", "least_change_taken_as_resolved": "7%"}, "dielectric constant κ": {"bar": "missed, with an error in a change of 37% (45% among films), against a bar of 15% and 90% for predicting no change", "least_change_taken_as_resolved": "57%"}, "Tauc gap": {"bar": "missed, with an error in a change of 23%, against a bar of 9% and 39% for predicting no change", "least_change_taken_as_resolved": "26%"}, "mean bond length": {"bar": "missed, with an error in a change of 2.7% among films, against a bar of 2% and 22% for predicting no change", "least_change_taken_as_resolved": "4%"}, "mean coordination number": {"bar": "missed, with an error in a change of 13% (15% among films), against a bar of 10% and 69% for predicting no change", "least_change_taken_as_resolved": "17%"}}}, "known_limit": "In the comparison with measurements, five of nine films with much La or Zr had a calculated κ of 1.6 to 1.8 times the measured one, though two of LaLuO₃ had a third too little. So a rise in κ that comes from adding either may not be real.", "atoms_in_the_cell": {"Hf": 3, "La": 6, "O": 67, "Zr": 26}, "density_g_per_cm3": 5.992, "youngs_modulus_gpa": 112.588, "mean_coordination": 6.6, "mean_bond_length_angstrom": 2.207, "formation_energy_ev_per_atom": -3.688, "bulk_modulus_gpa": 103.983, "shear_modulus_gpa": 42.662, "failures": [], "structure_from_the_learned_potential": {"cubic_cell_side_angstrom": 11.032, "positions_angstrom": {"Hf": [[6.081, 2.645, 6.515], [1.928, 7.596, 8.193], [5.312, 7.325, 7.054]], "La": [[2.383, 5.067, 5.547], [0.494, 4.877, 10.361], [0.174, 10.743, 6.453], [9.095, 4.881, 4.06], [5.023, 7.298, 1.452], [6.58, 1.914, 9.789]], "O": [[2.078, 1.111, 9.763], [1.226, 1.075, 3.855], [1.873, 4.382, 1.374], [4.789, 0.059, 9.73], [7.245, 2.73, 0.683], [4.212, 2.419, 0.049], [10.49, 10.943, 8.663], [5.632, 3.632, 2.528], [7.022, 4.02, 5.262], [7.037, 1.094, 5.575], [2.389, 9.392, 9.15], [0.21, 2.4, 0.969], [9.346, 7.032, 5.281], [0.365, 2.953, 8.64], [3.249, 8.648, 6.76], [7.063, 0.159, 0.182], [10.89, 6.071, 1.361], [8.819, 8.41, 2.563], [0.654, 4.702, 3.795], [6.614, 8.527, 5.82], [4.511, 3.059, 5.236], [6.081, 7.527, 10.173], [9.86, 10.386, 4.012], [0.001, 8.401, 7.596], [8.769, 10.075, 6.159], [3.677, 5.38, 3.11], [4.276, 8.62, 3.296], [0.999, 6.013, 7.286], [8.362, 9.024, 10.88], [5.305, 0.728, 7.259], [10.012, 0.064, 1.386], [9.933, 4.554, 6.207], [6.244, 5.886, 7.971], [2.842, 2.805, 3.266], [4.796, 3.269, 8.146], [7.68, 2.673, 7.81], [4.6, 6.296, 5.497], [6.731, 4.584, 10.05], [1.312, 9.678, 4.547], [3.754, 6.538, 8.238], [2.468, 0.578, 6.958], [9.886, 1.655, 6.145], [0.646, 8.491, 1.991], [1.637, 10.849, 1.002], [6.167, 9.323, 1.498], [2.753, 7.162, 1.208], [9.875, 7.087, 9.908], [8.058, 6.344, 0.554], [4.737, 5.146, 0.39], [8.426, 7.63, 7.984], [2.054, 2.92, 6.3], [6.762, 5.911, 3.019], [7.913, 1.101, 2.617], [1.523, 7.031, 10.008], [9.395, 1.749, 10.355], [8.88, 4.189, 1.856], [7.646, 10.303, 8.715], [10.941, 9.359, 10.626], [4.306, 0.716, 2.125], [9.324, 4.999, 8.626], [2.662, 4.264, 9.372], [1.897, 7.044, 4.363], [5.416, 9.188, 8.061], [9.902, 2.464, 3.484], [7.156, 10.134, 3.761], [3.84, 9.419, 0.371], [3.998, 10.791, 4.781]], "Zr": [[6.836, 10.352, 6.879], [5.475, 4.871, 4.148], [1.929, 8.718, 0.182], [8.427, 8.718, 4.637], [5.209, 10.375, 3.147], [9.781, 7.673, 0.851], [9.081, 2.216, 1.341], [2.945, 8.679, 4.77], [6.265, 9.541, 10.22], [8.027, 10.247, 1.713], [1.588, 6.203, 2.482], [0.041, 0.616, 10.521], [9.535, 9.129, 9.06], [3.741, 10.458, 8.035], [2.32, 2.595, 8.343], [3.018, 1.59, 4.959], [0.846, 2.925, 2.813], [9.992, 6.446, 7.182], [3.515, 0.498, 0.279], [3.841, 3.682, 1.594], [6.999, 4.626, 1.163], [9.629, 3.133, 7.576], [4.724, 4.974, 9.288], [8.741, 0.998, 4.508], [7.795, 6.31, 9.542], [0.487, 10.405, 2.757]]}}, "structure_relaxed_by_dft": {"cubic_cell_side_angstrom": 11.007, "positions_angstrom": {"Hf": [[6.057, 2.644, 6.495], [1.927, 7.582, 8.184], [5.312, 7.306, 7.055]], "La": [[2.359, 5.054, 5.546], [0.481, 4.847, 10.342], [0.176, 10.706, 6.425], [9.082, 4.869, 4.063], [5.023, 7.279, 1.468], [6.595, 1.896, 9.755]], "O": [[2.095, 1.078, 9.715], [1.218, 1.079, 3.854], [1.856, 4.383, 1.37], [4.8, 0.073, 9.714], [7.209, 2.708, 0.7], [4.171, 2.441, 0.027], [10.462, 10.928, 8.631], [5.617, 3.63, 2.53], [7.006, 4.017, 5.248], [6.997, 1.086, 5.553], [2.394, 9.364, 9.146], [0.224, 2.415, 0.915], [9.329, 6.996, 5.275], [0.386, 2.924, 8.647], [3.229, 8.635, 6.761], [7.08, 0.156, 0.185], [10.841, 6.042, 1.378], [8.803, 8.374, 2.56], [0.646, 4.696, 3.789], [6.591, 8.495, 5.801], [4.489, 3.069, 5.212], [6.051, 7.493, 10.133], [9.836, 10.353, 3.982], [0.004, 8.382, 7.577], [8.74, 10.056, 6.13], [3.653, 5.38, 3.104], [4.296, 8.607, 3.301], [1.002, 5.988, 7.298], [8.337, 8.988, 10.85], [5.281, 0.741, 7.255], [9.995, 0.091, 1.357], [9.923, 4.527, 6.214], [6.236, 5.844, 7.944], [2.825, 2.805, 3.25], [4.754, 3.267, 8.107], [7.654, 2.658, 7.774], [4.569, 6.303, 5.488], [6.713, 4.548, 10.026], [1.341, 9.662, 4.52], [3.748, 6.524, 8.222], [2.448, 0.565, 6.926], [9.857, 1.65, 6.126], [0.652, 8.464, 1.987], [1.645, 10.831, 1.003], [6.163, 9.316, 1.493], [2.76, 7.156, 1.209], [9.855, 7.06, 9.867], [8.039, 6.33, 0.548], [4.736, 5.144, 0.403], [8.388, 7.609, 7.956], [2.06, 2.91, 6.304], [6.744, 5.913, 3.018], [7.887, 1.095, 2.608], [1.517, 7.016, 9.999], [9.359, 1.79, 10.294], [8.862, 4.181, 1.84], [7.618, 10.292, 8.7], [10.918, 9.351, 10.595], [4.297, 0.732, 2.124], [9.298, 4.967, 8.62], [2.654, 4.277, 9.369], [1.869, 7.038, 4.365], [5.399, 9.163, 8.047], [9.885, 2.447, 3.456], [7.16, 10.112, 3.76], [3.859, 9.402, 0.367], [4.012, 10.772, 4.785]], "Zr": [[6.816, 10.328, 6.864], [5.458, 4.87, 4.149], [1.934, 8.702, 0.173], [8.401, 8.673, 4.621], [5.219, 10.37, 3.149], [9.748, 7.635, 0.844], [9.054, 2.208, 1.32], [2.964, 8.644, 4.767], [6.231, 9.513, 10.221], [8.026, 10.225, 1.707], [1.577, 6.216, 2.482], [0.052, 0.64, 10.475], [9.504, 9.118, 9.042], [3.73, 10.441, 8.018], [2.358, 2.599, 8.339], [3.0, 1.581, 4.947], [0.829, 2.931, 2.788], [9.974, 6.424, 7.174], [3.517, 0.508, 0.281], [3.819, 3.684, 1.601], [6.977, 4.607, 1.155], [9.619, 3.099, 7.587], [4.704, 4.969, 9.283], [8.709, 0.984, 4.501], [7.776, 6.278, 9.51], [0.494, 10.376, 2.75]]}}, "run_times": ["melt and quench on the learned potential PET-MAD-S 1.6 (with VASP's single points, to correct its pressure), 6 runs (99 to 102 atoms): 5,313 to 8,990 s each on 4 vCPUs (AMD EPYC).", "r²SCAN+rVV10 relaxation in VASP, 6 runs (99 to 102 atoms): 318 to 1,070 s each on 16 vCPUs (AMD EPYC, Intel Xeon).", "r²SCAN response to a field in VASP, 4 runs (99 to 102 atoms): 1,966 to 4,041 s each on 16 vCPUs (AMD EPYC, Intel Xeon).", "r²SCAN response to a field in VASP (again, by damped steps, as the Born charges had missed their sum rule) (102 atoms): 4,430 s on 16 vCPUs (AMD EPYC).", "r²SCAN+rVV10 force constants in VASP, 4 runs (99 to 102 atoms): 673 to 1,119 s each on 16 vCPUs (AMD EPYC).", "r²SCAN+rVV10 elastic constants in VASP, 6 runs (99 to 102 atoms): 959 to 1,754 s each on 16 vCPUs (AMD EPYC, Intel Xeon).", "HSE06 levels in VASP, 4 runs (99 to 102 atoms): 189 to 520 s each on 16 vCPUs (AMD EPYC).", "r²SCAN optical spectrum in VASP, 4 runs (99 to 102 atoms): 732 to 1,266 s each on 16 vCPUs (AMD EPYC, Intel Xeon)."]}